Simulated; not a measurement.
{"formula": "TiTaMnRu", "space_group": "P4mm", "property": "relaxed structure and formation energy", "method": {"name": "r²SCAN", "program": "dft", "known_error": "On alloys and other crystals with few anions or none in our tests, it missed measured formation enthalpies by 0.05 eV per atom and volumes by 1.5% on average. Its competing phases and elements may have used any of our builds. Put on one zero, their energies agreed within 0.13 meV per atom in nine of ten, but about one magnetic run in fifty ended in another state."}, "notes": ["A learned potential took the relaxation's first steps, and DFT finished it. No distortion of lower symmetry was looked for, except any that an order of spins or orbitals brings, so the crystal may be unstable against one.", "The values with spin–orbit coupling rest on a further run, with no atom moved. All the others leave it out.", "The hull is built from a list of measured and predicted phases of these elements, in the same method. Most of those were relaxed by a learned potential and then loosely by DFT, which in a few left the potential's cell as it was.", "In our tests the cohesive energies of 22 transition metals missed by 0.4 eV per atom on average, and a compound carries its elements' errors in proportion.", "The states at the Fermi level are averaged over about 0.1 eV.", "Our list of phases has no other structure of this formula, so none was compared."], "structure": {"cell": {"a": 3.06, "c": 6.122}, "sites": [["Ti", "1a", 0, 0, 0], ["Ta", "1a", 0, 0, 0.481], ["Mn", "1b", 0.5, 0.5, 0.2408], ["Ru", "1b", 0.5, 0.5, 0.7456]], "relaxed_in": "r²SCAN", "before_relaxation": {"source": "a calculated one from the Alexandria database", "space_group": "P4mm", "cell": {"a": 3.075, "c": 6.157}, "sites": [["Ti", "1a", 0, 0, 0], ["Ta", "1a", 0, 0, 0.4804], ["Mn", "1b", 0.5, 0.5, 0.2396], ["Ru", "1b", 0.5, 0.5, 0.7465]]}}, "values": {"formation_energy_eV_per_atom": -0.444, "energy_above_hull_meV_per_atom": 41, "cohesive_energy_eV_per_atom": 5.99, "band_gap_eV": 0.0, "states_at_fermi_level_per_eV_per_atom": 0.21, "unenhanced_sommerfeld_coefficient_mJ_per_K2_per_mol_of_atoms": 0.49, "density_g_per_cm3": 11.15, "volume_Å3_per_atom": 14.33, "magnetic_order": "none", "formation_energy_with_spin_orbit_eV_per_atom": -0.449, "band_gap_with_spin_orbit_eV": 0.0, "states_at_fermi_level_with_spin_orbit_per_eV_per_atom": 0.2, "dimensions_of_bonding": 3, "is_polar": true, "nearest_neighbours_Å": {"Ta–Mn": 2.62, "Ti–Mn": 2.62, "Ti–Ru": 2.67}, "neighbours": {"Ti": "4 Mn at 2.62 Å, 4 Ru at 2.67 Å, 2 Ta at 2.94 and 3.18 Å and 4 Ti at 3.06 Å", "Ta": "4 Mn at 2.62 Å, 4 Ru at 2.70 Å, 2 Ti at 2.94 and 3.18 Å and 4 Ta at 3.06 Å", "Mn": "4 Ta at 2.62 Å, 4 Ti at 2.62 Å, 2 Ru at 3.03 and 3.09 Å and 4 Mn at 3.06 Å", "Ru": "4 Ti at 2.67 Å, 4 Ta at 2.70 Å, 2 Mn at 3.03 and 3.09 Å and 4 Ru at 3.06 Å"}, "lowest_mixture_of_other_formulas": [{"formula": "TaMn", "space_group": "Pm-3m", "share_of_atoms": 0.5, "formation_energy_eV_per_atom": -0.131, "structure_is_by_analogy": true}, {"formula": "TiRu", "space_group": "Pm-3m", "share_of_atoms": 0.5, "formation_energy_eV_per_atom": -0.839, "structure_is_from": "the Materials Project"}], "energy_above_that_mixture_meV_per_atom": 41}, "notes_on_the_results": {"notes": ["The formation energy is relative to ω-Ti (lower in r²SCAN than its usual form), bcc Ta, antiferromagnetic δ-Mn (lower in r²SCAN than its usual form) and hcp Ru.", "No lower state came from starting with parallel or opposed spins.", "Its electrons could fill whole bands, but these overlap the next by at least 1.41 eV."]}, "run_times": {"relaxation_and_ground_state": ["The learned potential PET-OMat, first guess at the structure, which DFT may not use (4 atoms): 9 s on 4 vCPUs (AMD EPYC).", "r²SCAN single point, 13 runs: from 6 s (4 atoms, 512 k-points, light settings) to 29 s (16 atoms, 128 k-points, spin-polarised, light settings) on 4 vCPUs (AMD EPYC), summing to 3.5 min.", "r²SCAN relaxation, 3 runs (4 atoms): from 12 s (648 k-points, 5 steps) to 29 s (512 k-points, spin-polarised, 9 steps) on 4 vCPUs (AMD EPYC), summing to 68 s.", "r²SCAN relaxation (4 atoms, 3,584 k-points, 6 steps): 9 s on 16 vCPUs (AMD EPYC).", "r²SCAN single point, 2 runs (4 atoms, spin-polarised, light settings): 13 s (512 k-points) and 15 s (486 k-points) on 4 vCPUs (AMD EPYC).", "r²SCAN single point with band energies (4 atoms, 810 k-points, bands at 325 k-points): 7 s on 4 vCPUs (AMD EPYC).", "r²SCAN single point with density of states (4 atoms, 2,744 k-points): 18 s on 4 vCPUs (AMD EPYC).", "r²SCAN+SOC single point with density of states (4 atoms, 2,744 k-points): 25 s on 16 vCPUs (AMD EPYC).", "Together these used 32 vCPU-minutes."]}}